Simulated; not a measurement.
{"formula": "CdP2O6", "space_group": "C2/c", "property": "large polarons", "method": {"name": "r²SCAN, by Fröhlich's model and Feynman's solution of it, from the band masses, the Born charges and the vibrations at Γ", "program": "dft", "known_error": "In our tests on six simple semiconductors and halides, the electrons' coupling lay within 20% of the value that follows from measurements in five (listed by Devreese, arXiv:cond-mat/0004497) and was half of it in CuCl (whose measured phonon we took from memory), and holes, edges of d or f bands and compounds of Pb, Bi or Po weren't tested."}, "notes": ["Masses are in electron masses, at the polar phonons' energy from each band edge, and α is the Fröhlich coupling. The model leaves out short-range forces, which can trap a carrier whatever its α.", "The remaining notes are on the crystal's structure and ground state.", "A real form can lie above another if it is made at high pressure or temperature. DFT can also misrank two forms, as r²SCAN puts rutile above anatase, and hcp Co above bcc.", "The gap in r²SCAN is typically 20 to 30% too narrow, by our tests."], "caution": "Some of these results are doubtful; see the notes after them.", "values": {"electron_frohlich_coupling": 2.8, "electron_polaron_binding_meV": 154, "electron_polaron_mass_m_e": 0.9, "hole_frohlich_coupling": 6.64, "hole_polaron_binding_meV": null, "hole_polaron_mass_m_e": null, "mean_longitudinal_polar_phonon_meV": 53}, "structure": {"cell": {"a": 12.498, "b": 8.648, "c": 10.473, "beta": 119.87}, "sites": [["Cd", "4c", 0.25, 0.25, 0], ["Cd", "4e", 0, 0.5356, 0.25], ["P", "8f", 0.0074, 0.2304, 0.4778], ["P", "8f", 0.1892, 0, 0.6899], ["O", "8f", 0.0415, 0.2584, 0.9184], ["O", "8f", 0.0489, 0.3633, 0.4257], ["O", "8f", 0.0931, 0.1361, 0.163], ["O", "8f", 0.1175, 0.1077, 0.5483], ["O", "8f", 0.2064, 0.4308, 0.8239], ["O", "8f", 0.219, 0.079, 0.8277]], "relaxed_in": "r²SCAN", "starting_structure": "a measured one from the Crystallography Open Database"}, "ground_state": {"method": "r²SCAN", "program": "dft", "energy_above_hull_meV_per_atom": 7, "magnetic_order": "none"}, "notes_on_the_results": {"notes": ["ε∞ is 2.59 and ε₀ is 6.08, and 1/ε∞ − 1/ε₀, as a mean over directions, is 0.221. The longitudinal polar modes that screen most lie between 17 and 165 meV. One mean stands for them only roughly.", "Electrons, at Γ: the conductivity mass is 0.51, and α uses ⟨√m⟩² = 0.51. Summed over the polar modes, α is 2.80, and with a mean phonon of 53 meV the length √(ħ/2mω) is 11.9 Å. The polaron is bound by 154 meV, and its mass is 0.90.", "Holes, at Γ: the conductivity mass is 2.5, and α uses ⟨√m⟩² = 2.8. Summed over the polar modes, α is 6.64, and with a mean phonon of 53 meV the length √(ħ/2mω) is 5.1 Å. The polaron is bound by 401 meV, and its mass is 49. With the band's anisotropy, the coupling is taken to add to the polaron's mass as α = 7.39 would in a round band. By direction and band, the masses run from about 1.8 to 9.7 or more, so one mass stands for them only roughly. The polaron's binding and mass count as no value, since so strongly coupled a carrier may well trap itself and hop, which a large polaron's model doesn't describe.", "The remaining notes are on the crystal's structure and ground state.", "The crystal lies 7 meV per atom above another structure of this formula, one from the Materials Project in space group Pbca."]}, "run_times": {"this_property": ["r²SCAN DFPT Γ-point phonons, permittivity and Born charges with their ground state (36 atoms, 18 k-points, further k-points of its own for the field's response): 3.0 min on 16 vCPUs (Intel Xeon).", "r²SCAN single point with band energies, 4 runs (36 atoms, 18 k-points): from 10 s (bands at 15 k-points) to 38 s (bands at 105 k-points) on 16 vCPUs (Intel Xeon), summing to 76 s.", "Together these used 68 vCPU-minutes."]}}